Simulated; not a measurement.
{"formula": "TbAl", "space_group": "Pbcm", "property": "Raman spectrum", "method": {"name": "harmonic modes at Γ, from force constants by perturbation theory in r²SCAN", "program": "Our DFT code, with our own scripts for the modes and their symmetries", "known_error": "In our tests on 8 metals, half of 23 measured Raman lines were met within 2.1%, but three were 13 to 15% off."}, "notes": ["The lines' areas aren't calculated.", "The k-points can move a metal's low modes far: in our tests a denser mesh raised one by half in one metal, and made a large imaginary one real in another.", "Our tests of these vibrations against measurement had no crystal with a partly filled 4f shell in the core.", "The remaining notes are on the crystal's structure and ground state.", "Tb is calculated as trivalent, with its 4f electrons held in the core, so their moment and levels are left out. Its PAW file is pslibrary's, regenerated with an added f projector that was set by agreement with VASP."], "caution": "Some of these results are doubtful; see the notes after them.", "values": {"lines_allowed_by_symmetry": 24, "strongest_line_cm-1": null, "strongest_line_percent_of_area": null, "strongest_line_efficiency_1e-9_per_cm_per_sr": null, "total_efficiency_1e-9_per_cm_per_sr": null, "lines": [{"frequency_cm-1": 49, "symmetry": "B2g", "kinetic_energy_and_motion": "Tb 94%"}, {"frequency_cm-1": 64, "symmetry": "Ag", "kinetic_energy_and_motion": "Tb 94%"}, {"frequency_cm-1": 70, "symmetry": "B1g", "kinetic_energy_and_motion": "Tb 99%"}, {"frequency_cm-1": 75, "symmetry": "Ag", "kinetic_energy_and_motion": "Tb 96%"}, {"frequency_cm-1": 81, "symmetry": "B3g", "kinetic_energy_and_motion": "Tb 100%"}, {"frequency_cm-1": 86, "symmetry": "B1g", "kinetic_energy_and_motion": "Tb 99%"}, {"frequency_cm-1": 87, "symmetry": "Ag", "kinetic_energy_and_motion": "Tb 95%"}, {"frequency_cm-1": 94, "symmetry": "B2g", "kinetic_energy_and_motion": "Tb 93%"}, {"frequency_cm-1": 100, "symmetry": "Ag", "kinetic_energy_and_motion": "Tb 93%"}, {"frequency_cm-1": 101, "symmetry": "B1g", "kinetic_energy_and_motion": "Tb 100%"}, {"frequency_cm-1": 101, "symmetry": "B1g", "kinetic_energy_and_motion": "Tb 95%"}, {"frequency_cm-1": 106, "symmetry": "B3g", "kinetic_energy_and_motion": "Tb 94%"}, {"frequency_cm-1": 162, "symmetry": "B2g", "kinetic_energy_and_motion": "Al 91%"}, {"frequency_cm-1": 192, "symmetry": "B1g", "kinetic_energy_and_motion": "Al 99%"}, {"frequency_cm-1": 193, "symmetry": "B2g", "kinetic_energy_and_motion": "Al 97%"}, {"frequency_cm-1": 194, "symmetry": "Ag", "kinetic_energy_and_motion": "Al 85%, Tb 15%"}, {"frequency_cm-1": 194, "symmetry": "B3g", "kinetic_energy_and_motion": "Al 95%"}, {"frequency_cm-1": 240, "symmetry": "B3g", "kinetic_energy_and_motion": "Al 99%"}, {"frequency_cm-1": 255, "symmetry": "B1g", "kinetic_energy_and_motion": "Al 98%"}, {"frequency_cm-1": 260, "symmetry": "B2g", "kinetic_energy_and_motion": "Al 99%"}, {"frequency_cm-1": 260, "symmetry": "Ag", "kinetic_energy_and_motion": "Al 95%"}, {"frequency_cm-1": 267, "symmetry": "B1g", "kinetic_energy_and_motion": "Al 97%"}, {"frequency_cm-1": 316, "symmetry": "Ag", "kinetic_energy_and_motion": "Al 97%"}, {"frequency_cm-1": 342, "symmetry": "B1g", "kinetic_energy_and_motion": "Al 99%"}], "optical_modes_by_where_symmetry_allows_them": {"Raman": "7Ag + 8B1g + 5B2g + 4B3g", "infrared": "4B1u + 7B2u + 6B3u", "neither Raman nor infrared": "4Au"}}, "structure": {"cell": {"a": 5.833, "b": 11.441, "c": 5.619}, "sites": [["Tb", "4d", 0.0955, 0.1665, 0.25], ["Tb", "4d", 0.3354, 0.4857, 0.25], ["Al", "4c", 0.5665, 0.25, 0], ["Al", "4d", 0.165, 0.9003, 0.25]], "relaxed_in": "r²SCAN", "starting_structure": "a calculated one from the Materials Project"}, "ground_state": {"method": "r²SCAN", "program": "our DFT code", "energy_above_hull_meV_per_atom": 0, "magnetic_order_without_4f_moments": "none"}, "notes_on_the_results": {"notes": ["In r²SCAN the crystal has no gap, so any laser would be in resonance.", "A separate calculation of its harmonic spectrum, by frozen waves, found no imaginary mode at its own wavevectors.", "The remaining notes are on the crystal's structure and ground state.", "Learned potentials relaxed some other structures of this formula and put them higher, and DFT didn't calculate them, so one may still be lower."]}, "run_times": {"this_property": ["Our DFT code, r²SCAN DFPT Γ-point phonons with their ground state (16 atoms, 216 k-points): 26 min on 16 vCPUs (Intel Xeon)."]}}